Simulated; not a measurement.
{"material": "amorphous SiO₂/largely crystalline HfO₂ with an oxide layer of 75% Y and 25% Nb", "family": "dipole layers between amorphous silica and largely crystalline hafnia", "design": {"dopant": "Nb", "codopant": "Y", "share": 75}, "added_cations_1e14_per_cm2": {"Nb": 1.81, "Y": 5.44}, "method": "Learned potentials made this structure. NEP89 quenched the two films, and PET-MAD relaxed them, and then, with every mass set to 25 u, melted the middle of the stack at 5000 K, held it at 3200 K for 4.5 ps, cooled it to 1400 K in 9 ps and then to 100 K, and relaxed it. r²SCAN at 500 eV (PAW, Γ point, dipole correction) then relaxed it for up to 12 steps, towards 0.12 eV/Å. Atoms tagged 0 stayed where the potentials put them, and those tagged 2 moved as one body. The undoped stacks' and crystalline oxides' values were calculated beforehand in the DFT code, with the same PAW files. A threshold shift is the vacuum step of a blank, which is the same stack with a layer of HfO₂, less this stack's.", "check_against_measurements": "This method missed its check: for six elements, differences between mean shifts were 0.32 V off, where 0.25 was allowed and predicting no change gives 0.44. That supports a large change's direction, and not its size. The other quantities are unchecked. No measured shift was compared for Nb. Measured with Y alone, in other stacks: −0.14 V for 0.1 nm of its oxide, and −0.22 V for 0.7 nm (Zheng et al., IEEE Transactions on Electron Devices, 2022).", "limits": "There is no silicon channel, gate metal or fixed charge, and the layer was put at the interface by hand. The potentials have no explicit long-range electrostatics. PET-MAD's energies favour large dipoles more than r²SCAN's do, so it probably exaggerates differences between layers. The slab's free faces can set its gap. The melt's height is fixed by an assumed volume for each oxide, which the added thickness mostly repeats.", "note": "This is one small glass. Its step scatters from glass to glass by 0.6 to 1.2 V, depending on the layer, so only the mean of many is a prediction. A state's shares are as the DFT code divides it among the atoms, and another division would give other shares.", "zero_of_the_shifts": "The blank only adds HfO₂ to HfO₂, which should shift nothing, yet its vacuum step lies 0.26 ± 0.05 V from that of the stack with no layer, for an unknown cause. So the zero of these shifts is unsure by about that much, and those from the blank were mostly more negative than the measured ones.", "threshold_shift_of_all_cells_V": {"mean": -0.374, "standard_error": 0.071, "cells": 128, "mean_from_the_stack_with_no_layer": -0.109}, "r2SCAN": {"vacuum_step_hafnia_less_silica_eV": -0.968, "slab_gap_eV": 3.597, "highest_filled_state_shares": {"O": 0.95, "Si": 0.0, "Hf": 0.04, "Nb": 0.0, "Y": 0.0}, "lowest_empty_state_shares": {"O": 0.34, "Si": 0.0, "Hf": 0.06, "Nb": 0.59, "Y": 0.01}, "threshold_shift_V": -0.401, "largest_force_left_eV_per_angstrom": 0.112, "dopants": {"Nb": {"effective_coordination_number": 4.88, "oxygen_bond_angstrom": 1.924, "share_of_its_oxygens_on_Si": 0.1, "share_of_its_oxygens_on_Hf": 0.7}, "Y": {"effective_coordination_number": 5.52, "oxygen_bond_angstrom": 2.239, "share_of_its_oxygens_on_Si": 0.41, "share_of_its_oxygens_on_Hf": 0.59}}, "Si_O_Si_bridges": 42, "oxygens_on_one_Si": 12, "O_O_bonds": 0}, "structure_from_the_learned_potentials": {"cell_angstrom": [10.5, 10.5, 29.0], "elements": "O O Si O O O O Si Si O O Si O O O Si O O Si Si Si O O Si O O O Si O O Si Si O O O O O Si Si O O O Si Si O O Si O O Si O O O O O O O O O Si O Si Si O O O O Si Si O O Si Hf O O O Hf Hf O O O Hf O Hf O Hf Hf O O Hf Hf O O O O Hf O O O O Hf Hf O Hf Hf O O O O O O O O O Hf Hf Hf Hf O O O O O Hf O O Hf O O O O Hf O O O Hf Hf O O O Hf O O O Nb O Y O O Y O Y O O O O Y O Y Y O O O O Nb O", "tags": "1000101110101100011011011111001100111011010100010001010111100101000010001122121211112122222221222112121221121122111212221221111111121222112212211111111111111111111111", "positions_angstrom": [[9.784, 3.14, 9.766], [0.514, 7.755, 7.819], [7.578, 5.099, 5.857], [5.448, 2.96, 7.212], [10.23, 0.931, 11.102], [6.96, 9.418, 5.64], [9.843, 8.662, 10.867], [8.389, 3.279, 10.616], [2.575, 0.617, 9.128], [1.35, 4.02, 5.273], [3.422, 9.78, 14.38], [0.034, 3.964, 6.257], [1.282, 1.545, 9.073], [5.316, 5.481, 20.082], [3.249, 5.728, 5.503], [6.077, 6.374, 8.111], [7.47, 6.648, 5.284], [9.694, 6.318, 9.31], [10.273, 1.594, 9.646], [3.808, 7.034, 6.267], [2.838, 4.785, 10.343], [2.149, 3.631, 11.285], [5.039, 7.69, 5.438], [2.754, 2.943, 12.684], [2.416, 8.05, 11.513], [7.472, 2.133, 9.93], [4.082, 2.064, 12.233], [7.634, 9.625, 14.294], [6.71, 7.757, 7.544], [0.316, 5.029, 7.449], [6.844, 0.668, 9.576], [4.692, 9.151, 13.657], [4.504, 6.445, 7.641], [2.979, 3.756, 7.344], [7.844, 4.816, 10.43], [2.904, 0.284, 10.707], [9.798, 5.807, 11.903], [4.164, 3.02, 8.168], [8.855, 6.112, 10.617], [7.554, 9.934, 10.35], [4.05, 3.232, 5.02], [4.922, 9.977, 12.285], [5.555, 2.891, 5.605], [8.331, 8.843, 11.258], [9.461, 0.794, 8.451], [3.743, 1.508, 8.577], [9.966, 0.881, 6.922], [5.402, 0.847, 10.251], [0.534, 10.145, 6.609], [2.902, 4.169, 5.753], [2.411, 9.718, 8.348], [5.865, 6.262, 9.672], [6.595, 4.036, 5.093], [1.829, 5.72, 9.428], [0.008, 2.388, 6.645], [8.589, 3.179, 12.199], [8.023, 8.989, 12.842], [8.397, 9.202, 15.67], [3.545, 5.749, 11.559], [0.559, 6.25, 8.46], [9.084, 4.483, 5.692], [4.359, 0.701, 11.429], [1.488, 8.949, 7.263], [4.056, 3.984, 9.537], [8.576, 0.774, 6.112], [6.12, 1.372, 5.43], [6.996, 5.216, 7.393], [7.029, 0.372, 6.366], [2.952, 7.022, 12.571], [2.605, 8.134, 6.377], [6.599, 0.377, 7.99], [6.583, 7.89, 5.92], [1.745, 0.205, 15.029], [5.453, 8.956, 20.23], [6.513, 5.517, 23.972], [1.594, 0.269, 22.166], [9.014, 0.522, 16.347], [2.705, 9.016, 22.447], [0.487, 10.061, 13.616], [9.371, 3.767, 21.967], [3.058, 3.85, 18.324], [1.618, 5.526, 18.387], [9.996, 3.763, 14.291], [9.695, 3.732, 19.781], [4.071, 2.019, 23.936], [4.21, 0.103, 19.895], [0.119, 0.266, 23.553], [4.124, 0.27, 21.972], [9.32, 2.018, 23.927], [2.708, 2.019, 22.456], [7.955, 5.516, 22.444], [9.318, 5.522, 23.923], [6.515, 9.012, 23.972], [2.92, 7.134, 18.331], [1.262, 2.017, 23.98], [5.37, 0.263, 23.556], [4.122, 3.766, 21.972], [0.226, 5.525, 19.898], [0.156, 8.992, 19.904], [6.84, 3.764, 22.165], [4.272, 7.272, 19.807], [5.368, 7.264, 23.55], [2.93, 0.246, 18.404], [5.369, 3.765, 23.557], [7.957, 2.016, 22.449], [8.169, 9.033, 20.361], [8.171, 7.385, 18.381], [1.591, 3.767, 22.166], [0.36, 1.972, 20.033], [0.333, 7.103, 17.825], [9.369, 7.266, 21.96], [6.841, 0.265, 22.162], [9.635, 6.498, 14.71], [5.798, 0.418, 18.691], [7.133, 1.994, 18.464], [0.116, 3.767, 23.555], [6.876, 8.975, 18.802], [2.705, 5.518, 22.45], [1.261, 5.519, 23.974], [9.373, 0.27, 21.965], [4.486, 7.547, 13.117], [4.119, 7.264, 21.966], [6.514, 2.013, 23.976], [1.748, 1.946, 18.363], [2.959, 8.972, 20.31], [8.237, 1.929, 20.244], [9.67, 0.266, 19.828], [8.244, 5.548, 20.346], [5.64, 3.322, 18.839], [3.277, 2.074, 20.24], [1.345, 9.009, 16.07], [0.116, 7.266, 23.547], [1.682, 1.899, 13.368], [1.588, 7.267, 22.155], [4.071, 9.014, 23.922], [7.955, 9.015, 22.442], [9.569, 7.246, 19.768], [5.65, 7.401, 18.282], [6.839, 7.266, 22.154], [1.263, 9.013, 23.972], [0.849, 7.108, 15.534], [9.32, 9.017, 23.917], [4.069, 5.519, 23.927], [2.869, 5.448, 20.291], [9.036, 5.166, 13.53], [8.085, 0.683, 14.239], [1.48, 3.506, 15.323], [7.224, 5.398, 13.351], [6.055, 9.232, 14.506], [1.637, 8.962, 18.316], [1.655, 5.481, 16.282], [5.873, 6.08, 11.716], [7.643, 1.878, 16.602], [8.286, 0.047, 18.296], [2.29, 1.781, 16.365], [1.977, 6.858, 13.846], [6.938, 5.524, 18.629], [0.554, 3.663, 18.098], [1.026, 9.61, 11.66], [9.808, 1.65, 13.26], [0.245, 0.491, 17.961], [7.762, 7.288, 11.003], [10.497, 1.408, 15.394], [3.007, 4.004, 13.836], [4.142, 3.911, 19.853], [8.286, 3.77, 18.383]]}, "structure_after_r2SCAN": {"cell_angstrom": [10.5, 10.5, 29.0], "elements": "O O Si O O O O Si Si O O Si O O O Si O O Si Si Si O O Si O O O Si O O Si Si O O O O O Si Si O O O Si Si O O Si O O Si O O O O O O O O O Si O Si Si O O O O Si Si O O Si Hf O O O Hf Hf O O O Hf O Hf O Hf Hf O O Hf Hf O O O O Hf O O O O Hf Hf O Hf Hf O O O O O O O O O Hf Hf Hf Hf O O O O O Hf O O Hf O O O O Hf O O O Hf Hf O O O Hf O O O Nb O Y O O Y O Y O O O O Y O Y Y O O O O Nb O", "tags": "1000101110101100011011011111001100111011010100010001010111100101000010001122121211112122222221222112121221121122111212221221111111121222112212211111111111111111111111", "positions_angstrom": [[9.793, 3.092, 9.79], [0.514, 7.755, 7.819], [7.578, 5.099, 5.857], [5.448, 2.96, 7.212], [10.211, 0.845, 11.091], [6.96, 9.418, 5.64], [9.876, 8.586, 10.828], [8.389, 3.198, 10.621], [2.593, 0.604, 9.14], [1.35, 4.02, 5.273], [3.437, 9.607, 14.306], [0.034, 3.964, 6.257], [1.293, 1.518, 9.098], [5.404, 5.148, 19.982], [3.249, 5.728, 5.503], [6.077, 6.374, 8.111], [7.47, 6.648, 5.284], [9.678, 6.273, 9.282], [10.284, 1.549, 9.661], [3.808, 7.034, 6.267], [2.817, 4.72, 10.345], [2.145, 3.531, 11.256], [5.039, 7.69, 5.438], [2.724, 2.793, 12.651], [2.435, 7.966, 11.526], [7.48, 2.055, 9.938], [4.101, 1.977, 12.216], [7.666, 9.432, 14.249], [6.71, 7.757, 7.544], [0.316, 5.029, 7.449], [6.86, 0.595, 9.576], [4.731, 9.012, 13.605], [4.504, 6.445, 7.641], [2.979, 3.756, 7.344], [7.833, 4.727, 10.414], [2.932, 0.211, 10.697], [9.816, 5.66, 11.863], [4.164, 3.02, 8.168], [8.866, 6.009, 10.595], [7.576, 9.842, 10.307], [4.05, 3.232, 5.02], [4.959, 9.877, 12.258], [5.555, 2.891, 5.605], [8.356, 8.74, 11.204], [9.461, 0.794, 8.451], [3.743, 1.508, 8.577], [9.966, 0.881, 6.922], [5.415, 0.763, 10.239], [0.534, 10.145, 6.609], [2.902, 4.169, 5.753], [2.411, 9.718, 8.348], [5.868, 6.238, 9.666], [6.595, 4.036, 5.093], [1.815, 5.685, 9.443], [0.008, 2.388, 6.645], [8.582, 3.077, 12.2], [8.014, 8.847, 12.778], [8.45, 8.931, 15.583], [3.548, 5.647, 11.557], [0.559, 6.25, 8.46], [9.084, 4.483, 5.692], [4.384, 0.609, 11.423], [1.488, 8.949, 7.263], [4.064, 3.965, 9.539], [8.576, 0.774, 6.112], [6.12, 1.372, 5.43], [6.996, 5.216, 7.393], [7.029, 0.372, 6.366], [2.972, 6.914, 12.558], [2.605, 8.134, 6.377], [6.599, 0.377, 7.99], [6.583, 7.89, 5.92], [1.751, -0.04, 15.002], [5.538, 8.618, 20.163], [6.607, 5.169, 23.892], [1.688, -0.079, 22.086], [9.116, 0.215, 16.317], [2.799, 8.668, 22.368], [0.448, 9.874, 13.599], [9.465, 3.419, 21.888], [3.126, 3.517, 18.254], [1.706, 5.208, 18.308], [10.009, 3.574, 14.266], [9.77, 3.418, 19.698], [4.165, 1.671, 23.857], [4.285, -0.236, 19.821], [0.213, -0.083, 23.474], [4.218, -0.078, 21.892], [9.414, 1.67, 23.848], [2.802, 1.67, 22.377], [8.049, 5.168, 22.364], [9.412, 5.173, 23.844], [6.608, 8.664, 23.893], [2.998, 6.81, 18.253], [1.356, 1.669, 23.9], [5.464, -0.085, 23.477], [4.216, 3.418, 21.893], [0.318, 5.202, 19.807], [0.238, 8.669, 19.837], [6.934, 3.416, 22.086], [4.36, 6.94, 19.725], [5.462, 6.916, 23.471], [3.007, -0.071, 18.328], [5.463, 3.417, 23.478], [8.051, 1.668, 22.37], [8.253, 8.687, 20.282], [8.255, 7.052, 18.302], [1.685, 3.419, 22.087], [0.442, 1.651, 19.954], [0.409, 6.811, 17.755], [9.463, 6.917, 21.881], [6.935, -0.083, 22.083], [9.676, 6.281, 14.676], [5.874, 0.079, 18.63], [7.206, 1.654, 18.407], [0.21, 3.418, 23.476], [6.949, 8.647, 18.738], [2.799, 5.17, 22.371], [1.355, 5.171, 23.894], [9.467, -0.078, 21.886], [4.522, 7.423, 13.072], [4.213, 6.916, 21.887], [6.608, 1.665, 23.897], [1.839, 1.633, 18.315], [3.045, 8.636, 20.223], [8.313, 1.587, 20.173], [9.75, -0.064, 19.761], [8.34, 5.207, 20.255], [5.709, 2.958, 18.796], [3.348, 1.737, 20.168], [1.379, 8.761, 16.021], [0.21, 6.918, 23.468], [1.68, 1.679, 13.258], [1.682, 6.919, 22.076], [4.165, 8.666, 23.843], [8.049, 8.667, 22.363], [9.646, 6.92, 19.694], [5.727, 7.08, 18.204], [6.933, 6.918, 22.075], [1.357, 8.665, 23.893], [0.881, 6.85, 15.525], [9.414, 8.669, 23.838], [4.163, 5.171, 23.848], [2.959, 5.115, 20.21], [9.06, 4.981, 13.48], [8.123, 0.478, 14.224], [1.452, 3.234, 15.345], [7.252, 5.259, 13.321], [6.079, 9.078, 14.477], [1.72, 8.647, 18.262], [1.717, 5.215, 16.221], [5.907, 5.945, 11.696], [7.749, 1.559, 16.563], [8.362, -0.289, 18.235], [2.347, 1.492, 16.31], [2.019, 6.696, 13.832], [7.024, 5.199, 18.524], [0.624, 3.343, 17.991], [1.051, 9.536, 11.648], [9.793, 1.502, 13.26], [0.311, 0.173, 17.889], [7.788, 7.188, 10.968], [10.542, 1.22, 15.366], [2.938, 3.819, 13.838], [4.221, 3.582, 19.79], [8.356, 3.435, 18.319]]}, "run_times": ["melt and quench of 2 cells with the learned potential PET-MAD, 64 runs (166 atoms): 2,129 to 5,341 s each on 4 vCPUs (AMD EPYC, Intel Xeon).", "r²SCAN relaxation, 128 runs (166 atoms): 112 to 781 s each on 16 vCPUs (AMD EPYC, Intel Xeon).", "HSE06 single point, 4 runs (166 atoms): 390 to 720 s each on 16 vCPUs (AMD EPYC, Intel Xeon)."]}